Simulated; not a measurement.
{"formula": "Ca2In3Ga", "space_group": "P3m1", "property": "plasma frequency and Fermi velocity", "method": {"name": "r²SCAN", "program": "The DFT code and BoltzTraP2 26.3.1", "known_error": "In our tests on 28 metals, its plasma frequencies missed the measured ones by 13% in the median and were mostly too high, most of all in the magnets Fe and FeSn, at 1.7 and 2.6 times the measured."}, "notes": ["BoltzTraP2 interpolated the bands from 419 irreducible k-points. The sums over the Fermi surface are at 300 K, without spin–orbit coupling. The plasma frequency is Drude's, unscreened. All electrons are taken to have one mean free path λ, which isn't calculated. Correlations that make electrons heavier are left out."], "structure": {"cell": {"a": 4.801, "c": 7.687}, "sites": [["Ca", "1a", 0, 0, 0], ["Ca", "1a", 0, 0, 0.4888], ["In", "1b", "1/3", "2/3", 0.2097], ["In", "1b", "1/3", "2/3", 0.7975], ["In", "1c", "2/3", "1/3", 0.6937], ["Ga", "1c", "2/3", "1/3", 0.3048]], "relaxed_in": "r²SCAN", "starting_structure": "a calculated one from the Open Quantum Materials Database"}, "values": {"plasma_frequency_eV": 1.97, "rms_fermi_velocity_1e5_m_per_s": 5.39, "resistivity_times_mean_free_path_1e-16_ohm_m2": 72.6, "lowest_plasma_frequency_eV": 1.39, "highest_plasma_frequency_eV": 2.2, "resistivity_times_mean_free_path_along_best_axis_1e-16_ohm_m2": 58.4, "resistivity_times_mean_free_path_along_worst_axis_1e-16_ohm_m2": 141}, "ground_state": {"method": "r²SCAN", "program": "dft", "energy_above_hull_meV_per_atom": 21, "magnetic_order": "none"}, "notes_on_the_results": {"notes": ["The plasma frequency is 2.20 eV in the ab plane and 1.39 along c, with a root mean square of 1.97. On their own k-mesh, these sums have 0.13 states per eV and atom at the Fermi level.", "The resistivity times λ is 58.4 × 10⁻¹⁶ Ω m² in the ab plane and 141 along c, with a harmonic mean of 72.6."]}, "run_times": {"this_property": ["r²SCAN single point with band energies, 2 runs (6 atoms, 320 k-points): 15 s (bands at 69 k-points) and 15 s (bands at 173 k-points) on 4 vCPUs (AMD EPYC).", "r²SCAN single point with band energies, 3 runs (6 atoms, 320 k-points): from 10 s (bands at 419 k-points) to 12 s (bands at 320 k-points) on 16 vCPUs (AMD EPYC), summing to 32 s.", "BoltzTraP2, band interpolation and Boltzmann transport, 3 runs (6 atoms, 4 bands): from 6 s (69 irreducible k-points) to 6 s (419 irreducible k-points) on 4 vCPUs (AMD EPYC), summing to 18 s.", "Together these used 12 vCPU-minutes."]}}